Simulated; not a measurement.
{"formula": "HgCdS2", "space_group": "I-42d", "property": "electronic permittivity and Born charges", "method": {"name": "HSE06 perturbation theory, with the ions held, on the structure from r²SCAN+rVV10", "program": "dft", "known_error": "In our tests of HSE06 on 19 crystals without moments, the electronic permittivity was typically 2% from the measured one, and at worst 35% too low."}, "notes": ["The indices and the reflectance, at normal incidence, hold well below the gap and above the vibrations, and the polarisability is by Clausius and Mossotti's relation. A single permittivity is a mean over directions, and the single index and the reflectance follow from the mean electronic permittivity. The principal indices are listed lowest first, and the birefringence is their spread.", "Tensors have x along a and y in the plane of a and b, and a Born tensor is that of the atom at its site's listed position, with a row for each direction of the field.", "The structure's stability wasn't tested in HSE06.", "The values leave out spin–orbit coupling.", "The remaining notes are on the crystal's structure and ground state.", "Without spin–orbit coupling, a narrow gap in r²SCAN+rVV10 of a compound of Sb, Te, Hg or Tl can be too wide as well as too narrow."], "caution": "Some of these results are doubtful; see the notes after them.", "structure": {"cell": {"a": 5.866, "c": 11.767}, "sites": [["Hg", "4a", 0, 0, 0], ["Cd", "4b", 0, 0, 0.5], ["S", "8d", 0.2535, 0.25, 0.125]], "relaxed_in": "r²SCAN+rVV10", "starting_structure": "a calculated one from the Alexandria database"}, "values": {"electronic_permittivity": 6.32, "refractive_index": 2.51, "principal_refractive_indices": [2.511, 2.511, 2.521], "birefringence": 0.01, "reflectance_below_the_gap": 0.186, "electronic_polarisability_Å3_per_formula_unit": 15.5, "electronic_permittivity_tensor": [[6.31, 0, 0], [0, 6.31, 0], [0, 0, 6.36]], "born_charges_e": [{"site": "Hg", "mean": 2.66, "tensor": [[2.62, -0.16, 0], [0.16, 2.62, 0], [0, 0, 2.74]]}, {"site": "Cd", "mean": 2.26, "tensor": [[2.3, 0.15, 0], [-0.15, 2.3, 0], [0, 0, 2.2]]}, {"site": "S", "mean": -2.46, "tensor": [[-2.46, 0, 0], [0, -2.45, -0.11], [0, -0.11, -2.47]]}]}, "ground_state": {"method": "r²SCAN+rVV10", "program": "dft", "energy_above_hull_meV_per_atom": 26, "magnetic_order": "none"}, "notes_on_the_results": {"notes": ["Those differ slightly, which adds to the error of any difference between the runs, and can by itself fail a check.", "The field's first k-mesh was too coarse, so HSE06's response is from a finer one.", "Where the gap without exact exchange is narrow or closed, as it is here, HSE06's electronic permittivity can be far off."]}, "run_times": {"this_property": ["HSE06 single point (8 atoms, 36 k-points): 15 s on 16 vCPUs (Intel Xeon).", "HSE06 DFPT permittivity and Born charges with their ground state (8 atoms, 36 k-points): 11 min on 16 vCPUs (Intel Xeon).", "r²SCAN DFPT permittivity and Born charges with their ground state (8 atoms, 36 k-points): 3.6 min on 4 vCPUs (Intel Xeon).", "r²SCAN DFPT permittivity and Born charges with their ground state (8 atoms, 200 k-points, further k-points of its own for the field's response): 32 s on 16 vCPUs (AMD EPYC).", "HSE06 DFPT permittivity and Born charges with their ground state (8 atoms, 147 k-points, further k-points of its own for the field's response): 3.4 min on 32 vCPUs (Intel Xeon).", "Together these used 5.1 vCPU-hours."]}}